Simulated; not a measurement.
{"formula": "RbMnF3", "space_group": "Pm-3m", "property": "the electronic and static permittivities, Born charges and optical vibrations at Γ", "method": {"name": "the dielectric response, starting from the crystal as relaxed in revPBE+D3", "program": "our DFT code", "run_in": "revPBE+D3", "as_run": ["Our DFT code calculated the response to a field and the vibrations at Γ by perturbation theory in revPBE+D3, for the relaxed crystal, in its magnetic order."], "by_quantity": ["birefringence: revPBE+D3, of the electrons alone, at long wavelengths; in size", "refractive index: revPBE+D3, of the electrons alone, at long wavelengths"], "in_general": "Perturbation theory gives the electronic permittivity and, except in most magnets, the Born charges. Where it can't take the ground state's functional, another stands in. Harmonic vibrations give the ions' part. Against measurements, r²SCAN's electronic permittivity was typically 5% off (HSE06's 2%), at worst 31% high or 66% low, and the top frequency 3%. Across 120 crystals, r²SCAN's static permittivity was typically 4% off below 20, and 21% above. Our DFT code gives the electrons' response and force constants. A repeat uses VASP. Our own scripts take slopes where runs give only forces or Berry phases, impose symmetry and sum rules, find the modes, and apply Gonze and Lee's formulas."}, "notes": ["Our DFT code calculated the response to a field and the vibrations at Γ by perturbation theory in revPBE+D3, for the relaxed crystal, in its magnetic order."], "structure": {"cell": {"a": 4.316}, "sites": [["Rb", "1a", 0, 0, 0], ["Mn", "1b", 0.5, 0.5, 0.5], ["F", "3c", 0, 0.5, 0.5]], "relaxed_in": "revPBE+D3", "starting_structure": "a calculated one from the Materials Project"}, "values": {"electronic_permittivity": 2.58, "static_permittivity": 10.0, "refractive_index": 1.605, "birefringence": 0, "lowest_optical_vibration_at_Γ_in_cm⁻¹": 98, "highest_vibration_at_Γ_without_the_longitudinal_shift_in_cm⁻¹": 315, "highest_vibration_at_Γ_with_the_longitudinal_shift_in_cm⁻¹": 408}, "notes_on_the_results": {"notes": ["Electronic permittivity ε∞, with the ions held: 2.58. Well below the gap and above the vibrations, the mean gives a refractive index of 1.605.", "Born charges in e, as means over directions: Rb +1.25, Mn +2.48, F −1.24 (principal values −1.90, −0.91 and −0.91).", "Static permittivity, with the ions free and the cell held: 10.0. Of the 7.44 that the ions add to the mean, 4.11 comes from the vibration at 177 cm⁻¹ (kinetic energy 56% F and 44% Mn), 2.33 from that at 98 cm⁻¹ (57% Rb, 23% F and 20% Mn) and 1.00 from that at 315 cm⁻¹ (91% F). The polar vibrations' mean frequency, weighted by what each adds and taken over inverse squares, is 139 cm⁻¹.", "Optical vibrations at Γ, without the longitudinal shift, in cm⁻¹: 98* (×3), 144 (×3), 177* (×3), 315* (×3). Those marked * are infrared-active. The lowest one's kinetic energy is 57% Rb, 23% F and 20% Mn, and the highest one's 91% F. With the field that a long polar wave brings, the highest frequency in any direction is 408 cm⁻¹, and that vibration's kinetic energy is 74% F and 24% Mn."]}, "run_times": {"this_calculation": ["Our DFT code, revPBE+D3 DFPT Γ-point phonons, permittivity and Born charges with their ground state (10 atoms, 4×4×4 k-mesh, spin-polarised): 79 s on 4 vCPUs (AMD EPYC)."]}}